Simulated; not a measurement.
{"formula": "ZnPdRh2O6", "space_group": "Cmmm", "property": "plasma frequency and Fermi velocity", "method": {"name": "r²SCAN", "program": "The DFT code and BoltzTraP2 26.3.1", "known_error": "In our tests on 28 metals, its plasma frequencies missed the measured ones by 13% in the median and were mostly too high, most of all in the magnets Fe and FeSn, at 1.7 and 2.6 times the measured."}, "notes": ["BoltzTraP2 interpolated the bands from 300 irreducible k-points. The sums over the Fermi surface are at 300 K, without spin–orbit coupling. The plasma frequency is Drude's, unscreened. All electrons are taken to have one mean free path λ, which isn't calculated. Correlations that make electrons heavier are left out.", "These are the figures of the magnetic order that is given, and can change much with that order.", "The remaining notes are on the crystal's structure and ground state.", "Without a U, r²SCAN can turn an insulating oxide or halide with moments into a metal.", "r²SCAN can give a metal moments that are too large, or that the real one lacks, and can choose the wrong order."], "caution": "The crystal's structure or ground state is in some doubt; see the notes after the results.", "structure": {"cell": {"a": 7.139, "b": 9.954, "c": 3.087}, "sites": [["Zn", "2a", 0, 0, 0], ["Pd", "2b", 0.5, 0, 0], ["Rh", "4f", 0.25, 0.25, 0.5], ["O", "4j", 0, 0.1491, 0.5], ["O", "8p", 0.1972, 0.3666, 0]], "relaxed_in": "r²SCAN", "starting_structure": "a calculated one from the Open Quantum Materials Database"}, "values": {"plasma_frequency_eV": 1.77, "rms_fermi_velocity_1e5_m_per_s": 1.62, "resistivity_times_mean_free_path_1e-16_ohm_m2": 28.7, "lowest_plasma_frequency_eV": 1.36, "highest_plasma_frequency_eV": 2.36, "resistivity_times_mean_free_path_along_best_axis_1e-16_ohm_m2": 19.7, "resistivity_times_mean_free_path_along_worst_axis_1e-16_ohm_m2": 40.1, "spin_polarisation_of_current_percent": -23}, "ground_state": {"method": "r²SCAN", "program": "dft", "energy_above_hull_meV_per_atom": 72, "magnetic_order": "ferromagnetic"}, "notes_on_the_results": {"notes": ["The plasma frequency is 2.36 eV along c, 1.40 along b and 1.36 along a, with a root mean square of 1.77.", "The resistivity times λ is 19.7 × 10⁻¹⁶ Ω m² along c, 34.8 along b and 40.1 along a, with a harmonic mean of 28.7.", "The mean plasma frequency is 1.10 eV for the majority spin and 1.38 eV for the minority spin, which add in squares. In these sums the two spins have 0.05 and 0.45 states per eV and atom, with root-mean-square velocities of 3.11 and 1.34 × 10⁵ m/s. With one relaxation time, the current's spin polarisation is 23%, in favour of the minority spin.", "The remaining notes are on the crystal's structure and ground state.", "The ground state leaves out spin–orbit coupling, which is strong on Rh, and can change or remove the moments, and with them the order and any gap."]}, "run_times": {"this_property": ["r²SCAN single point with band energies, 3 runs (10 atoms, 832 k-points, spin-polarised): from 15 s (bands at 120 k-points) to 17 s (bands at 320 k-points) on 16 vCPUs (AMD EPYC), summing to 48 s.", "BoltzTraP2, band interpolation and Boltzmann transport, 2 runs (10 atoms, 9 bands): 4 s (120 irreducible k-points) and 5 s (300 irreducible k-points) on 4 vCPUs (Intel Xeon).", "Together these used 13 vCPU-minutes."]}}